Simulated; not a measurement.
{"formula": "Tl", "space_group": "P6_3/mmc", "property": "sound speeds, the Debye temperature, and rough estimates of the thermal conductivity", "method": {"name": "Christoffel's equation for sound, starting from the crystal as relaxed in LAK", "program": "VASP 6.6.1", "run_in": "LAK", "by_quantity": ["Debye temperature, longitudinal speed of sound, transverse speed of sound: LAK, from the elastic constants"], "in_general": "The elastic constants, from strained cells in the ground state's own method, give the speeds and the Debye temperature. Cahill's model gives the conductivity of a glass, and Slack's formula a rough one for the crystal, with no scattering calculated and the anharmonicity guessed from Poisson's ratio. In our test on 51 measured crystals, with r²SCAN's elastic constants, Slack's was typically off by a factor of 2.6, either way. The ground state's own program gives the stresses. Our own scripts fit the elastic constants to them, and apply the published formulas."}, "values": {"longitudinal_sound_speed_of_a_polycrystal_in_km/s": 1.66, "shear_sound_speed_of_a_polycrystal_in_km/s": 0.71, "Debye_mean_of_the_sound_speeds_in_km/s": 0.79, "highest_sound_speed_in_any_direction_in_km/s": 1.88, "lowest_sound_speed_in_any_direction_in_km/s": 0.57, "acoustic_impedance_of_a_polycrystal_in_MRayl": 15.8, "Debye_temperature_from_the_elastic_constants_in_K": 71, "least_lattice_thermal_conductivity_at_300_K_by_Cahill's_model_in_W/(m_K)": 0.16, "lattice_thermal_conductivity_at_300_K_by_Slack's_formula_in_W/(m_K)": null}, "structure": {"cell": {"a": 3.736, "c": 5.903}, "sites": [["Tl", "2c", "1/3", "2/3", 0.25]], "relaxed_in": "LAK", "starting_structure": "a measured one from the Crystallography Open Database"}, "notes_on_the_results": {"notes": ["Sound, from the elastic constants by VASP's LAK: in a polycrystal 1.66 km/s lengthwise and 0.71 in shear, from a bulk modulus of 19.9 GPa, a shear modulus of 4.8 GPa and a density of 9.51 g/cm³. Its acoustic impedance is 15.8 MRayl.", "The three waves' speeds in km/s are 1.62, 0.76 and 0.57 along a; 1.88, 0.76 and 0.76 along c. Over all directions they range from 0.57 to 1.88.", "Debye temperature: 71 K, from a mean speed of 0.79 km/s, which is over the single crystal's directions and weights the slowest waves most.", "Cahill's model gives 0.16 W/(m K) at 300 K for the conductivity that its lattice would have as a glass, which is roughly the least that it could have.", "In LAK it is a metal, whose electrons carry and scatter heat, so Slack's estimate is left out."]}, "run_times": {"this_calculation": ["The learned potential PET-OMat, finite-difference Hessian to precondition DFT's relaxation, 4 runs (2 atoms): 1 to 13 s each on 4 vCPUs (AMD EPYC), summing to 27 s.", "VASP, LAK relaxation in a fixed cell for the elastic constants, 2 runs (2 atoms, 6,776 k-points, 1 step): 94 s to 1.8 min each on 16 vCPUs.", "VASP, LAK relaxation in a fixed cell for the elastic constants, 2 runs (2 atoms, 6,776 k-points, 4 steps): 14 min each on 32 vCPUs.", "Together these used 16 vCPU-hours."]}}